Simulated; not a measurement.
{"material": "monolayer SnSe on PtTe₂", "family": "contacts to monolayer semiconductors", "design": {"channel": "SnSe", "contact": "PtTe2", "face": null}, "system": "monolayer SnSe on PtTe₂", "channel": "SnSe", "contact": "PtTe₂", "contact_structure": "1T", "contact_face": "(0001)", "method": "One unstrained sheet on a slab of the contact, relaxed in r²SCAN+rVV10 by our DFT code, with 0.1 eV of Gaussian smearing, from a structure that the learned potential PET-MAD had chosen and relaxed. The free sheet's HSE06 band edges, with spin–orbit shifts from r²SCAN in VASP, are placed by the electrostatic potential at the sheet's innermost atoms. The values are the cells' weighted mean.", "check_against_measurements": {"summary": "Against published spectra of 18 monolayers on clean conductors (such as those of Bruix et al.), hole barriers were 0.20 eV off (root mean square, and 0.64 at worst), and the change from one channel to another 0.13 eV off, while three monolayer transistors' electron barriers (Xing et al. and Liu et al.) were 0.16 to 0.63 eV under the calculated ones. The change from one contact to another is much less sure: in those spectra it was 0.23 eV off, no better than predicting no change (0.20), and in devices, mostly of thicker flakes that were calculated as one sheet, it was 0.34 eV off against 0.42, a gain that rests on one laboratory's series, with only 5 of 14 large calculated changes measured at half their size or more. One more measured contact gave no result, as its relaxation didn't settle. A later comparison, with one spectrum each of MoSSe, WSSe, PtTe₂, phosphorene, arsenene and PbI₂ (such as that of Sakano et al.), was worse: their hole barriers were 0.38 eV off (0.73 for phosphorene), and a change of channel 0.41 eV, against 0.73 for predicting none. Beyond those, only the dichalcogenides of Mo and W, PtSe₂, InSe and GaSe were compared. The other properties, the metallic compounds and most of the other contacts weren't.", "properties": {"electron barrier": {"bar": "missed, with an error of 0.23 eV in a change of contact in spectra, against 0.20 for predicting no change, though it met the bar in devices and, over all the spectra, for a change of channel", "least_change_taken_as_resolved": "0.45 eV"}, "hole barrier": {"bar": "missed, with an error of 0.23 eV in a change of contact in spectra, against 0.20 for predicting no change, though it met the bar in devices and, over all the spectra, for a change of channel", "least_change_taken_as_resolved": "0.45 eV"}}, "failed": {"a barrier's change between two contacts, against spectra": "an error in a change of 0.23 eV, against a bar of 0.40 and 0.20 for predicting no change, though it beat that against devices"}}, "limits": "This is an ideal, clean and static contact to an undoped sheet, unlike a metal that is evaporated straight onto one. The free sheet's edges are moved rigidly, which leaves out the contact's screening of the gap and the mixing of their states. Barriers read from transistors can be far lower. Only pure Fe, Co and Ni have spin, and no charge density wave is looked for, though a contact's free top layer can relax into one. The sheet can shift one thin slab's work function by up to about 0.3 eV.", "definitions": "The electron barrier is the sheet's conduction edge less the Fermi level, and the hole barrier the Fermi level less its valence edge. The spacing is between the two facing planes of atoms. The work of separation parts the two without letting either relax.", "free_sheet": {"structure": "puckered", "lattice_A": [4.163, 4.5], "ionisation_energy_eV": 4.752, "electron_affinity_eV": 3.206}, "values": {"electron_barrier_eV": 0.941, "hole_barrier_eV": 0.604, "work_function_of_slab_underside_eV": 4.394, "vacuum_level_change_on_adding_sheet_eV": -0.124, "rigid_work_of_separation_J_per_m2": 0.383, "spacing_between_outer_planes_A": 3.231}, "cells": [{"contact_thickness": "2 layers", "contact_strains": [0.0301, -0.0357], "area_A2": 56.21, "weight": 1, "values": {"electron_barrier_eV": 0.941, "hole_barrier_eV": 0.604, "work_function_of_slab_underside_eV": 4.394, "vacuum_level_change_on_adding_sheet_eV": -0.124, "rigid_work_of_separation_J_per_m2": 0.383, "spacing_between_outer_planes_A": 3.231}, "largest_force_eV_per_A": 0.007, "structure_from_learned_potential": {"cell_A": [[4.163, 0.0, 0.0], [0.0, 13.501, 0.0], [0.0, 0.0, 28.655]], "symbols": ["Sn", "Sn", "Se", "Se", "Sn", "Sn", "Se", "Se", "Sn", "Sn", "Se", "Se", "Te", "Te", "Te", "Te", "Pt", "Pt", "Pt", "Pt", "Te", "Te", "Te", "Te", "Te", "Te", "Te", "Te", "Pt", "Pt", "Pt", "Pt", "Te", "Te", "Te", "Te"], "positions_A": [[4.155, 13.366, 18.742], [6.234, 15.534, 21.655], [4.156, 13.653, 21.483], [6.237, 15.825, 18.938], [4.158, 17.693, 18.543], [6.235, 20.071, 21.39], [4.156, 18.187, 21.191], [6.241, 20.377, 18.68], [4.163, 22.257, 18.457], [6.233, 24.53, 21.443], [4.156, 22.652, 21.148], [6.235, 24.983, 18.763], [2.09, 9.865, 15.355], [0.008, 6.535, 15.374], [2.09, 3.168, 15.4], [0.009, -0.252, 15.391], [0.009, 8.81, 13.95], [2.091, 5.446, 13.993], [0.009, 2.067, 14.019], [2.092, 12.182, 13.991], [2.092, 7.725, 12.584], [0.01, 4.351, 12.631], [2.092, 0.987, 12.637], [0.012, 11.118, 12.6], [2.082, 10.126, 9.78], [0.0, 6.75, 9.78], [2.082, 3.375, 9.78], [0.0, 0.0, 9.78], [0.0, 9.0, 8.399], [2.082, 5.625, 8.399], [0.0, 2.25, 8.399], [2.082, 12.376, 8.399], [2.082, 7.875, 7.0], [0.0, 4.5, 7.0], [2.082, 1.125, 7.0], [0.0, 11.251, 7.0]]}, "structure_after_dft": {"cell_A": [[4.163, 0.0, 0.0], [0.0, 13.501, 0.0], [0.0, 0.0, 28.655]], "symbols": ["Sn", "Sn", "Se", "Se", "Sn", "Sn", "Se", "Se", "Sn", "Sn", "Se", "Se", "Te", "Te", "Te", "Te", "Pt", "Pt", "Pt", "Pt", "Te", "Te", "Te", "Te", "Te", "Te", "Te", "Te", "Pt", "Pt", "Pt", "Pt", "Te", "Te", "Te", "Te"], "positions_A": [[4.154, 13.382, 18.668], [6.237, 15.552, 21.553], [4.155, 13.675, 21.403], [6.237, 15.867, 18.847], [4.155, 17.725, 18.468], [6.237, 20.084, 21.317], [4.156, 18.208, 21.116], [6.238, 20.39, 18.619], [4.156, 22.276, 18.351], [6.237, 24.521, 21.346], [4.155, 22.66, 21.04], [6.236, 24.989, 18.689], [2.082, 9.86, 15.246], [0.0, 6.526, 15.269], [2.082, 3.148, 15.283], [0.001, -0.261, 15.262], [0.001, 8.8, 13.844], [2.082, 5.438, 13.886], [0.001, 2.062, 13.894], [2.083, 12.171, 13.867], [2.082, 7.714, 12.507], [0.001, 4.347, 12.544], [2.082, 0.974, 12.538], [0.001, 11.097, 12.505], [2.082, 10.126, 9.948], [0.0, 6.75, 9.948], [2.082, 3.375, 9.948], [0.0, 0.0, 9.948], [0.0, 9.0, 8.596], [2.082, 5.625, 8.596], [0.0, 2.25, 8.596], [2.082, 12.376, 8.596], [2.082, 7.875, 7.202], [0.0, 4.5, 7.202], [2.082, 1.125, 7.202], [0.0, 11.251, 7.202]]}}], "run_times": ["starting structure from the learned potential PET-MAD (36 atoms): 71 s on 16 vCPUs (AMD EPYC).", "r²SCAN+rVV10 relaxation in our DFT code (36 atoms): 181 s on 16 vCPUs (AMD EPYC).", "r²SCAN+rVV10 single point in our DFT code (36 atoms): 216 s on 16 vCPUs (Intel Xeon).", "r²SCAN+rVV10 single points on the whole and its two parts in our DFT code (36 atoms): 202 s on 16 vCPUs (Intel Xeon)."]}